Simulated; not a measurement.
{"formula": "MnB2", "space_group": "P6/mmm", "property": "relaxed structure and ground state", "method": {"name": "PBE", "program": "dft", "in_general": "The crystal is relaxed with density functional theory in a plane-wave PAW code, using PBE, a GGA functional, with spin. DFT starts from a learned potential's guess (PET-MAD or PET-OMat) where that lies near the starting structure, and from the starting structure too where the guess goes far. A few collinear magnetic orders are tried wherever a moment survives, and the relaxation keeps the starting symmetry unless such an order lowers it. All this is at 0 K, for perfectly ordered crystals, without zero-point energy, spin–orbit coupling, a Hubbard U or long-range dispersion forces."}, "structure": {"cell": {"a": 2.998, "c": 2.947}, "sites": [["Mn", "1a", 0, 0, 0], ["B", "2d", "1/3", "2/3", 0.5]], "relaxed_in": "PBE", "starting_structure": "a measured one from the Crystallography Open Database", "before_relaxation": {"space_group": "P6/mmm", "cell": {"a": 3.007, "c": 3.037}, "sites": [["Mn", "1a", 0, 0, 0], ["B", "2d", "1/3", "2/3", 0.5]]}}, "values": {"volume_Å3_per_atom": 7.65, "density_g_per_cm3": 5.54, "formation_energy_eV_per_atom": -0.303, "band_gap_eV": 0.0, "magnetic_order": "antiferromagnetic", "net_spin_moment_μB_per_formula_unit": 0.0, "largest_atomic_spin_moment_μB": 2.22}, "measured": ["Measured at an unlisted temperature: a = 3.007 Å and c = 3.037 Å (Acta Chemica Scandinavica, 1960; COD 9015638). The relaxed volume is 3.5% smaller."], "notes_on_the_results": {"notes": ["Relaxed MnB₂: space group P6/mmm, 3 atoms in the primitive cell, 7.65 Å³ per atom, 5.54 g/cm³", "Neighbours: Mn has 12 B at 2.27 Å and 8 Mn (2 at 2.95 and 6 at 3.00 Å). B has 3 B at 1.73 Å and 6 Mn at 2.27 Å.", "Formation energy: −0.303 eV per atom, from α-Mn (space group I-43m, taken as ferrimagnetic, unlike the real metal) and α-rhombohedral B (space group R-3m).", "Magnetism: antiferromagnetic, with no net moment. Spins are opposed in all of the Mn–Mn pairs at 2.95 Å and in none at 3.00 Å. The spins form alternating (001) layers, 2.9 Å apart. The moments within atomic spheres, whose radii are about 0.4 of each atom's shortest bond and so grow with it, are Mn ±2.22 μB.", "This is the lowest state found from 12 collinear starts. On the structure relaxed from parallel spins, rougher runs with fewer k-points give the states these energies in meV per Mn, by the share of Mn–Mn pairs that are opposed: this order (all at 2.93 Å, none at 2.98 Å and none at 5.17 Å), −59; parallel (1.7 μB on Mn), 0; none at 2.93 Å, 1/3 at 2.98 Å and 2/3 at 5.17 Å (1.7 μB on Mn), +64; none at 2.93 Å, 2/3 at 2.98 Å and 2/3 at 5.17 Å (1.6 μB on Mn), +155. With each relaxed and with the full k-points, this state lies 64 meV per Mn below parallel spins. The list leaves out further states, from +156 up.", "Band gap (PBE): none, so it is a metal. Its electrons could fill whole bands, but these overlap the next by at least 0.77 eV. The density of states at the Fermi level, averaged over about 0.1 eV, is 0.17 per eV per atom."]}, "run_times": {"this_calculation": ["PBE single point, 15 runs: from 1 s (3 atoms, 8×8×8 k-mesh, spin-polarised) to 19 s (6 atoms, 2,601 k-points, spin-polarised) on 4 vCPUs, summing to 81 s.", "PBE relaxation, 2 runs (spin-polarised, 5 steps): 16 s (6 atoms, 1,029 k-points) and 17 s (3 atoms, 1,911 k-points) on 4 vCPUs.", "PBE relaxation, 2 runs (spin-polarised): 6 s (3 atoms, 11,132 k-points, 4 steps) and 26 s (6 atoms, 1,029 k-points, 8 steps) on 16 vCPUs (AMD EPYC).", "PBE single point with band energies (6 atoms, 2,601 k-points, bands at 330 k-points, spin-polarised): 14 s on 4 vCPUs (AMD EPYC).", "Together these used 17 vCPU-minutes."]}}